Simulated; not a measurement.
{"formula": "SrTiPd2", "space_group": "P4/mmm", "property": "electric field gradients and quadrupole couplings", "method": {"name": "r²SCAN", "program": "our DFT code", "known_error": "In our tests on 74 crystals, 83 quadrupole couplings of various elements lay typically 10% from the measured ones, and within 25% four times in five, though small ones can be far off."}, "notes": ["The gradients are for atoms at rest. Vzz is the tensor's principal value of largest size. A coupling is the size of eQVzz/h, for the isotope's tabulated quadrupole moment Q (Stone, IAEA, INDC(NDS)-0833, 2021).", "The gradient at Pd is what is left of large parts that cancel. In our repeats of gradients over 0.3 × 10²¹ V/m² that passed our other checks, our DFT code's and VASP's sizes differed by over a quarter at 3 of 36 sites of Pd and 12 of 55 of Pt."], "caution": "Some of these results are doubtful; see the notes after them.", "values": {"sites": {"Sr": {"Vzz_1e21_V_per_m2": -12.6, "asymmetry": 0.0, "isotope": "87Sr", "quadrupole_coupling_size_MHz": 92.6, "highest_NQR_line_MHz": 15.4}, "Ti": {"Vzz_1e21_V_per_m2": 2.29, "asymmetry": 0.0, "Vzz_axis": "along c", "isotope": "49Ti", "quadrupole_coupling_size_MHz": 13.7, "highest_NQR_line_MHz": 2.93}, "Pd": {"Vzz_1e21_V_per_m2": -6.4, "asymmetry": 0.0, "isotope": "105Pd", "quadrupole_coupling_size_MHz": 102, "highest_NQR_line_MHz": 30.6}}}, "structure": {"cell": {"a": 3.287, "c": 7.412}, "sites": [["Sr", "1a", 0, 0, 0], ["Ti", "1b", 0, 0, 0.5], ["Pd", "2h", 0.5, 0.5, 0.3139]], "relaxed_in": "r²SCAN", "starting_structure": "a calculated one from the Alexandria database"}, "ground_state": {"method": "r²SCAN", "program": "our DFT code", "energy_above_hull_meV_per_atom": 100, "magnetic_order": "none"}, "notes_on_the_results": {"notes": ["At Sr and Pd, a coarser mesh of k-points may change the gradient by up to a quarter, or by 0.04 × 10²¹ V/m² where it is small."]}, "run_times": {"this_property": ["Our DFT code, r²SCAN single point with electric field gradients (4 atoms, 12,500 k-points): 24 s on 16 vCPUs (Intel Xeon).", "Our DFT code, r²SCAN single point with electric field gradients (4 atoms, 5,054 k-points): 18 s on 4 vCPUs (AMD EPYC).", "Together these used 7.6 vCPU-minutes."]}}